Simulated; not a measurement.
{"formula": "DyMoO4F", "space_group": "P2_1/c", "property": "orbital make-up of the electronic states", "method": {"name": "r²SCAN, with Löwdin's projections of the states", "program": "our DFT code", "known_error": "In our tests on 61 crystals, our DFT code and VASP agreed within 0.05 eV on a centre and 1 point on a share nine times in ten, but another choice of orbitals often changes a share by 10 to 60% of itself, and typically moves a centre by 0.1 eV, or by 0.3 for an early metal's d and 0.7 for a metal's p."}, "notes": ["Our DFT code projects the states on free atoms' orbitals, made orthogonal by Löwdin's method, and our own script averages over energy, so counts and shares are approximate.", "A shell's centre is the mean energy of the middle 80% of its filled states, over all its element's atoms, and its marks are the means around their 10% and 90% points. Its count includes its share of the bonds, so a formally empty shell has one too.", "What a shell has below the lowest energy that is counted, as in the 2s bands of N, O and F, is left out, so its count can be short.", "Energies are from the valence-band top, and states are counted down to −12 eV. A shell may have gaps between its marks, so its centre is a mean and needn't be a level. Weight in a distant band can pull a mark far out, and the centre too.", "The shares of the highest filled and the lowest empty state are means over any states that are degenerate with them. Those within 0.3 eV can differ, since a flatter band nearby can outweigh that state.", "The rest of the states lies in shells that aren't named, such as most elements' outer s, or in no orbital, as between the atoms. Most metals' empty p shells aren't projected on, so their neighbours' counts and shares take in part of that weight.", "The d shell of Dy is wide enough to take in part of the neighbours' states, so its weight in the filled states can be too high.", "The remaining notes are on the crystal's structure and ground state.", "Dy is calculated as trivalent, with its 4f electrons held in the core, so their moment and levels are left out. Its PAW file is pslibrary's, regenerated with an added f projector that was set by agreement with VASP.", "The gap in r²SCAN is usually too narrow, but the 4f levels that are left out, above all Pr's and Tb's, can really lie inside a wide gap, and make the real one narrower still."], "values": {"filled_shells": {"Dy 5d": {"electrons_per_atom": 1.1, "centre_eV": -2.97, "lower_mark_eV": -4.3, "upper_mark_eV": -1.0}, "Mo 4d": {"electrons_per_atom": 3.4, "centre_eV": -3.65, "lower_mark_eV": -4.4, "upper_mark_eV": -2.4}, "O 2p": {"electrons_per_atom": 4.7, "centre_eV": -1.91, "lower_mark_eV": -4.1, "upper_mark_eV": -0.4}, "F 2p": {"electrons_per_atom": 5.6, "centre_eV": -2.4, "lower_mark_eV": -3.7, "upper_mark_eV": -1.1}}, "shares_within_0.3_eV_of_the_valence_band_top_percent": {"O 2p": 95, "F 2p": 2, "Mo 4d": 1, "Dy 5d": 1, "the rest": 2}, "shares_within_0.3_eV_of_the_conduction_band_bottom_percent": {"Mo 4d": 56, "O 2p": 30, "Dy 5d": 9, "the rest": 4}, "shares_of_the_highest_filled_state_percent": {"O 2p": 97, "Mo 4d": 1, "the rest": 2}, "shares_of_the_lowest_empty_state_percent": {"Mo 4d": 57, "O 2p": 25, "Dy 5d": 14, "F 2p": 1, "the rest": 4}}, "structure": {"cell": {"a": 5.197, "b": 12.27, "c": 6.642, "beta": 113.11}, "sites": [["Dy", "4e", 0.1386, 0.0513, 0.3003], ["Mo", "4e", 0.4221, 0.1434, 0.8707], ["O", "4e", 0.1922, 0.0655, 0.9618], ["O", "4e", 0.2627, 0.6535, 0.4064], ["O", "4e", 0.308, 0.2234, 0.2939], ["O", "4e", 0.4959, 0.0692, 0.6638], ["F", "4e", 0.0443, 0.5986, 0.9622]], "relaxed_in": "r²SCAN", "starting_structure": "a calculated one from the Materials Project"}, "ground_state": {"method": "r²SCAN", "program": "our DFT code", "energy_above_hull_meV_per_atom": 0, "magnetic_order_without_4f_moments": "none"}, "run_times": {"this_property": ["Our DFT code, r²SCAN single point with density of states (28 atoms, 72 k-points, 540-point k-mesh for the density of states): 59 s on 16 vCPUs (AMD EPYC)."]}}